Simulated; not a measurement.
{"formula": "GaTe", "space_group": "C2/m", "property": "electronic permittivity and Born charges", "method": {"name": "HSE06 perturbation theory, with the ions held, on the structure from r²SCAN+rVV10", "program": "dft", "known_error": "In our tests of HSE06 on 19 crystals without moments, the electronic permittivity was typically 2% from the measured one, and at worst 35% too low."}, "notes": ["The structure's stability wasn't tested in HSE06.", "The values leave out spin–orbit coupling.", "The remaining notes are on the crystal's structure and ground state.", "The gap in r²SCAN+rVV10 is typically 20 to 30% too narrow, by our tests."], "caution": "Some of these results are doubtful; see the notes after them.", "values": {"electronic_permittivity": null, "refractive_index": null, "principal_refractive_indices": null, "birefringence": null, "reflectance_below_the_gap": null, "electronic_polarisability_Å3_per_formula_unit": null, "electronic_permittivity_tensor": null, "born_charges_e": null}, "structure": {"cell": {"a": 17.595, "b": 4.084, "c": 10.542, "beta": 105.27}, "sites": [["Ga", "4i", 0.0629, 0, 0.0825], ["Ga", "4i", 0.2604, 0, 0.6987], ["Ga", "4i", 0.3623, 0, 0.5829], ["Te", "4i", 0.0409, 0, 0.3254], ["Te", "4i", 0.3395, 0, 0.3248], ["Te", "4i", 0.345, 0, 0.9481]], "relaxed_in": "r²SCAN+rVV10", "starting_structure": "a measured one from the Crystallography Open Database"}, "ground_state": {"method": "r²SCAN+rVV10", "program": "dft", "energy_above_hull_meV_per_atom": 0, "magnetic_order": "none"}, "notes_on_the_results": {"notes": ["The numbers that follow are only as calculated, and are too unsure to count as results. The response to a field didn't converge with the k-points of our usual mesh, and a run on a finer one gave no result.", "Electronic permittivity ε∞, with the ions held: 8.71 along b, and from 6.63 to 8.56 in the plane of a and c, with a mean of 7.97. Well below the gap and above the vibrations, the mean gives a refractive index of 2.823, and the birefringence is 0.375. Light that passes straight through the layers has indices of 2.926 and 2.951, which differ by 0.025.", "Born charges in e, as means over directions: Ga1 +1.74 (principal values +0.98, +2.06 and +2.18), Ga2 +1.74 (principal values +0.69, +2.15 and +2.38), Ga3 +1.71 (principal values +0.71, +2.21 and +2.22), Te1 −1.75 (principal values −2.27, −2.11 and −0.86), Te2 −1.64 (principal values −2.30, −1.87 and −0.74), Te3 −1.81 (principal values −2.41, −2.21 and −0.83).", "Where the gap without exact exchange is narrow or closed, as it is here, HSE06's electronic permittivity can be far off."]}, "run_times": {"this_property": ["HSE06 single point (12 atoms, 24 k-points): 92 s on 16 vCPUs (AMD EPYC).", "HSE06 DFPT permittivity and Born charges with their ground state (12 atoms, 24 k-points): 49 min on 16 vCPUs (AMD EPYC).", "r²SCAN DFPT permittivity and Born charges with their ground state, 2 runs (12 atoms): 69 s (24 k-points) and 11 min (60 k-points, 576-point k-mesh for the field's response in a reduced basis) on 16 vCPUs.", "HSE06 DFPT permittivity and Born charges with their ground state, unfinished (12 atoms, 108 k-points): 5.0 h on 32 vCPUs (AMD EPYC).", "Together these used 177 vCPU-hours."]}}